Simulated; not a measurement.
{"formula": "SrTiO3", "space_group": "Pm-3m", "property": "point defect", "of": {"defect": "La on Ti's site"}, "method": {"name": "r²SCAN supercell at one k-point, searched from several starting structures in PBEsol, corrected for its size, and set against HSE06's band edges, with the energies of the states that are stable or nearly so from a larger supercell of 130 atoms", "program": "VASP 6.6.1, with our DFT code for the band edges and the permittivity, and pydefect 0.10.1 for the correction", "known_error": "Twenty-four acceptors' levels were 0.26 eV from measured ones on average, and mostly too deep; formation energies were 0.5 eV off for Schottky and Frenkel pairs, nearly all in halides, and a like calculation of neutral oxygen vacancies was 0.8 eV off; those tests had no larger supercell, with which 21 acceptors' error fell from 0.22 to 0.16 eV."}, "notes": ["Where La has a partly filled d or f shell, its levels are less sure, since r²SCAN misplaces such a shell.", "This La has no valence electron left to give once the defect's charge is −1, so at +1 the further holes are on the host's atoms. Only the nearest neighbours are listed, so longer bonds may be left out. In such a compound of Ti, HSE06's gap may be too wide as well as too narrow, and the levels' depths err with it. The edges' error also passes into the formation energies of charged states, and of those with a shallow or localised carrier.", "The remaining notes are on the crystal's structure and ground state.", "The gap in r²SCAN is typically 20 to 30% too narrow, by our tests."], "caution": "Some of these results are doubtful; see the notes after them.", "values": {"host_band_gap_eV": 3.34, "stable_charges": [1, -1], "transition_levels": [{"charges": "+1/-1", "above_valence_band_eV": 0.92, "below_conduction_band_eV": 2.41}], "formation_energy_with_fermi_level_at_valence_band_top_eV": {"+1": 2.89, "0": 4.04, "-1": 4.74}, "formation_energy_with_fermi_level_in_mid_gap_eV": 3.07, "growth_for_these_energies": {"favours_the_defect": "most", "chemical_potentials_from_elements_at_0_K_eV": {"La": -7.56, "Ti": -8.85}, "in_equilibrium_with": ["O₂ gas at 1000 K and 1 bar", "solid Sr₄Ti₃O₁₀ from the Materials Project", "solid La₂O₃ from the Materials Project"]}, "capture_of_a_carrier": {"charge_before": 0, "captures": "electron", "zero_phonon_line_eV": 2.64, "relaxation_energy_eV": 1.35, "mean_phonon_energy_meV": 63, "huang_rhys_factor": 21.5, "classical_barrier_to_nonradiative_capture_eV": 0.31, "emission_peak_if_radiative_eV": 1.29, "emission_width_at_300_K_eV": 0.75}}, "structure": {"cell": {"a": 3.907}, "sites": [["Sr", "1a", 0, 0, 0], ["Ti", "1b", 0.5, 0.5, 0.5], ["O", "3c", 0, 0.5, 0.5]], "relaxed_in": "r²SCAN", "starting_structure": "a measured one from the Crystallography Open Database"}, "ground_state": {"method": "r²SCAN", "program": "our DFT code", "energy_above_hull_meV_per_atom": 0, "magnetic_order": "none"}, "notes_on_the_results": {"notes": ["The perfect crystal gains by a distortion that a defect or a carrier set off in another calculation, so it is probably unstable at 0 K, and these numbers are for the undistorted form.", "Charges from +1 to −1 were calculated, in a supercell of 60 atoms whose images lie 9.6 Å apart. There, at one mean-value k-point, away from Γ, VASP relaxed eleven defect structures with PBEsol, and then, with r²SCAN, the best at each charge that the defect held. A relaxation stops, often at its first step in the second functional, once it is predicted to gain under 4 meV more in the first or 8 meV in the second, and that gain is counted. One that runs out of steps may have up to 50 meV left. The size correction (after Kumagai and Oba) uses a static permittivity taken as over 200. In our DFT code's perturbation theory with r²SCAN a polar vibration is imaginary, at 87i cm⁻¹, so the crystal has no static permittivity of its own, and that vibration is taken as real and very soft.", "Aligned by the mean electrostatic potential, HSE06's valence-band top lies 0.70 eV below r²SCAN's, and its conduction-band bottom 0.40 eV above r²SCAN's, whose gap is 2.24 eV with the supercell's settings. Unless it is said below, a deep level stays put while those edges move, so its depth changes by that edge's shift.", "With r²SCAN, VASP also relaxed the states that are stable or nearly so in a larger supercell, of 130 atoms whose images lie 12.4 Å apart, and corrected them likewise. That changed their energies by −0.24 eV at +1, −0.31 eV at 0, −0.26 eV at 0 with the hole trapped and −0.35 eV at −1. The results include those changes, while the structures, the relaxation that follows a capture and any other state's energy are the first cell's. Counting from the valence-band top, the first cell alone gave (+1/−1) at 0.98 eV. A still larger cell might move the formation energy by up to as much again, either way.", "The level (+1/−1) takes more than one electron at once (negative U), and there the charge 0 lies 0.23 eV higher.", "At a charge of −1, it has 6 O at 2.22 to 2.25 Å, where Ti had 6 O at 1.95 Å. At a charge of +1, it has 6 O at 2.22 to 2.42 Å, where Ti had 6 O at 1.95 Å, and lies 0.4 Å off the site, and one O atom has moved 1.3 Å away from the defect's site, and two O have formed a bond of 1.49 Å.", "At a charge of 0 the defect can capture an electron from the conduction-band bottom, which frees 2.64 eV. The atoms then move, by 4.3 amu^½ Å in mass-weighted distance, and give 1.35 eV to phonons, so the emission peaks at 1.29 eV. Of that relaxation, 0.32 eV is the correction for the cell's size, mostly for the ions' polarisation beyond it. The motion and its forces are only those within the cell. By the forces that set off that motion, the phonons' mean energy is 63 meV, and so the Huang–Rhys factor is 21. That makes the band 0.69 eV wide at half its height in the cold, and 0.75 eV at 300 K. The two states' parabolas cross 0.31 eV up, which is the classical barrier to capture without light. Any error in HSE06's gap passes into these energies. This capture is at the level (0/−1), 0.70 eV above the valence-band top and 2.64 eV below the conduction-band bottom. That isn't among the levels above, since the state at a charge of 0 misses being stable by 0.23 eV where it comes nearest. In that state, with one unpaired electron and 77% of the atoms' spin on two O, it has 6 O at 2.22 to 2.29 Å, where Ti had 6 O at 1.95 Å, and one O atom has moved 0.9 Å off its site. Stiff modes rule the phonons' mean energy, so the Huang–Rhys factor is a lower bound. In our tests in GaN, this method's emission peaks were 0.15 to 0.9 eV too low.", "O₂ is taken as no richer than at 1000 K and 1 bar, and all else is at 0 K. The supercell's shape and volume were held, and the strain around this La reaches its images, so the formation energies may be too high or too low.", "The functionals r²SCAN, HSE06 and DD-RSH-CAM agree that this defect can turn positive (a donor level) or negative (an acceptor level), and that it is stable at a charge of +1 and −1. A level counts here however deep it is, and needn't dope the crystal. The one level that can be compared is (+1/−1): r²SCAN, HSE06 and DD-RSH-CAM put it 28%, 29% and 35% of the way up their gaps, and differ by 7% of the gap. These results aren't independent: each hybrid starts from r²SCAN's structures and spins and tries no other charge, and r²SCAN takes HSE06's band edges."]}, "run_times": {"this_property": ["Our DFT code, r²SCAN single point (5 atoms, 128 k-points): 6 s on 4 vCPUs (Intel Xeon Platinum 8259CL).", "Our DFT code, HSE06 single point (5 atoms, 128 k-points): 5 s on 16 vCPUs (AMD EPYC).", "Our DFT code, r²SCAN single point with band energies (5 atoms, 500 k-points, bands at 4 k-points): 4 s on 4 vCPUs (AMD EPYC).", "Our DFT code, r²SCAN DFPT Γ-point phonons, permittivity and Born charges with their ground state (5 atoms, 256 k-points, further k-points of its own for the field's response): 16 s on 4 vCPUs (Intel Xeon 6975P-C).", "pydefect, finite-size charge corrections, 25 runs: 1 to 4 s each on 4 vCPUs, summing to 60 s.", "Its runs, timed or not, include those on the perfect crystal, and any on an element, but not those behind its hull of competing phases."]}}